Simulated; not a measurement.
{"formula": "LiMnNpS4", "space_group": "C2/c", "property": "magnetic ordering temperature, exchange couplings and magnons", "method": {"name": "r²SCAN fit to collinear orders' energies, with a classical Monte Carlo", "program": "The DFT code and UppASD 6.0.2", "known_error": "On insulators in our tests, it came within a quarter of the measured ordering temperature for 8 of 17, and was mostly too high."}, "notes": ["These values belong to the calculated collinear order, which may well not be the real one, and another order would have others.", "The couplings are from the energies of collinear orders, with the relaxed crystal held. 25 runs were made, in cells of up to 28 atoms. The k-meshes have 30 to 60 points.", "The Curie–Weiss temperature is much rougher than an ordering temperature, and can have the wrong sign where couplings compete.", "For Cr, Mn, Fe and Ni, r²SCAN's couplings are about 1.2 to 2.2 times too strong (judging by Alaei et al., arXiv:2504.15764). Classical spins order too low, which partly hides that in the temperature.", "The remaining notes are on the crystal's structure and ground state.", "A partly filled 5f shell has several states in r²SCAN, and a calculation can end in one that is up to 0.1 eV per atom above the lowest, with another gap and another ranking of the magnetic orders. An order of the 5f electrons can distort a crystal far more here than it really does: in our tests it strained a cubic one by 3.5%.", "The ground state's moments on neptunium are the spins alone, without the orbital moments that spin–orbit coupling brings. The real moments on neptunium, and their order, may be quite different, or they may vanish.", "r²SCAN puts the filled 5f levels of neptunium too high and the empty ones too low, so the real gap may be much wider than r²SCAN's.", "r²SCAN can choose the wrong magnetic order, or give one to a crystal that really has none."], "caution": "The crystal's structure or ground state is in some doubt; see the notes after the results.", "values": {"curie_temperature_K": null}, "structure": {"cell": {"a": 10.723, "b": 10.125, "c": 7.531, "beta": 131.39}, "sites": [["Li", "4e", 0, 0.3814, 0.25], ["Mn", "4a", 0, 0, 0], ["Np", "4c", 0.25, 0.25, 0], ["S", "8f", 0.009, 0.2374, 0.5184], ["S", "8f", 0.2172, 0.0082, 0.4832]], "relaxed_in": "r²SCAN", "starting_structure": "a calculated one from the Alexandria database"}, "ground_state": {"method": "r²SCAN", "program": "dft", "energy_above_hull_meV_per_atom": 34, "magnetic_order": "ferromagnetic", "kind_of_order_is_decided_in_this_method": false}, "notes_on_the_results": {"notes": ["Because of the f moments of Np, none of the figures below is given as a value.", "They are fitted to E = −Σ J e·e over pairs of unit vectors, so a positive J favours parallel spins. There are 7 couplings, out to 6.5 Å, which take in those of longer bonds. Of the couplings, 2 are too small to tell from none, and taken as none. The fit misses the energies by 2.1 meV per spin, where those energies span 60 meV per spin. So large a misfit could hide weak couplings that matter, so the results are rough. The spins are Mn 4.0 and Np 3.0 μB, by the orders' net moments. Spin–orbit coupling is left out, and the functional describes the f moments of Np badly, so what follows may be far from the truth. One of the orders lies 7.5 meV per spin below the calculated order.", "The chief couplings in meV, each with the first atom's number of such neighbours: Mn–Np +19.1 (2 at 3.69 Å), +8.9 (2 at 3.80 Å); Mn–Mn −5.1 (2 at 3.77 Å), +1.3 (4 at 6.47 Å); Np–Np +4.0 (2 at 4.03 Å).", "All of one atom's couplings add up to: Mn +50.9, Np +64.0 meV.", "In the model this order is stable against every small turn, so no spiral, canting or other order lies lower.", "In a classical Monte Carlo (UppASD) it orders at 132 K, against 224 K in mean field. The Curie–Weiss temperature is +206 K for these classical spins.", "Magnons, by UppASD's linear spin-wave theory without anisotropy: their band is 65 meV wide, and the stiffness D of ħω = Dq² is 71 meV Å², the geometric mean of three principal values that run from 29 to 120. That is an exchange stiffness A of 1.3 pJ/m.", "With the same couplings, quantum spins that all had one S would have mean-field and Curie–Weiss temperatures (S + 1)/S times as large as these classical ones. But the model's moments differ in size, and if the real spins do too, no such factor holds.", "The remaining notes are on the crystal's structure and ground state.", "The crystal's relaxation began in space group Imma with 14 atoms in the primitive cell, and didn't keep that symmetry.", "The gap depends on the magnetic order: on the k-points of the final runs in r²SCAN, an order with opposed spins at +12.3 meV per Mn or Np atom has a gap about 0.4 eV wider than the given order's."]}, "run_times": {"this_property": ["r²SCAN single point, 23 runs (spin-polarised): from 19 s (14 atoms, 60 k-points) to 8.7 min (28 atoms, 36 k-points) on 16 vCPUs, summing to 80 min.", "r²SCAN single point, 2 runs (14 atoms, 60 k-points, spin-polarised): 59 s to 2.6 min each on 4 vCPUs (AMD EPYC).", "UppASD, classical Heisenberg Monte Carlo temperature scan with the model's ground state and spin waves (4 spins and 16 couplings per cell, supercells of some thousands of spins): 17 s on 16 vCPUs (AMD EPYC).", "Together these used 22 vCPU-hours."]}}